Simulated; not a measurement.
{"formula": "CoTcO4Cl", "space_group": "P-1", "property": "band gap", "method": {"name": "HSE06, without phonons or spin–orbit coupling", "program": "dft", "known_error": "In our tests on 44 magnetic insulators of 3d metals, HSE06 missed the measured gap, mostly an edge of absorption, by 0.7 eV on average, and was usually too wide."}, "notes": ["The least direct gap is taken within one spin.", "HSE06's band edges were sought on its k-mesh, at points where the ground state's bands lie at or near their edges, and where its own levels pointed to a narrower gap. So a place that symmetry doesn't fix is usually taken from those bands, and is only rough.", "Coordinates of k are in the reciprocal axes of the conventional cell.", "The remaining notes are on the crystal's structure and ground state.", "r²SCAN+U+rVV10 can choose the wrong magnetic order, or give one to a crystal that really has none.", "With a U, an order of the d orbitals can distort a crystal far more than it really does."], "caution": "The crystal's structure or ground state is in some doubt; see the notes after the results.", "values": {"band_gap_eV": 2.45, "gap_type": "between opposite spins", "valence_top_at": "zone-boundary point k = (0.5, 0, −0.5)", "conduction_bottom_at": "near k = (0.13, 0.19, 0.2)", "least_direct_gap_eV": 2.54, "least_direct_gap_at": "zone-boundary point k = (0.5, 0, −0.5)", "sizes_of_the_largest_moments_within_atomic_spheres_μB": {"Co": 2.59}}, "structure": {"cell": {"a": 5.821, "b": 6.054, "c": 6.854, "alpha": 103.15, "beta": 111.65, "gamma": 95.57}, "sites": [["Co", "2i", 0.1833, 0.3903, 0.3892], ["Tc", "2i", 0.1935, 0.2292, 0.8461], ["O", "2i", 0.0324, 0.9502, 0.7111], ["O", "2i", 0.1161, 0.4104, 0.6713], ["O", "2i", 0.1182, 0.3301, 0.0654], ["O", "2i", 0.4954, 0.766, 0.0636], ["Cl", "2i", 0.445, 0.7588, 0.5365]], "relaxed_in": "r²SCAN+U+rVV10 (U = 2.3 eV on Co)", "starting_structure": "a calculated one from the Alexandria database"}, "ground_state": {"method": "r²SCAN+U+rVV10", "program": "dft", "energy_above_hull_meV_per_atom": 19, "band_gap_eV": 1.71, "magnetic_order": "ferromagnetic", "kind_of_order_is_decided_in_this_method": false}, "notes_on_the_results": {"notes": ["The valence top is in the majority spin, and the conduction bottom in the other.", "The remaining notes are on the crystal's structure and ground state.", "The crystal's relaxation began in space group C2/m with 14 atoms in the primitive cell, and didn't keep that symmetry.", "The crystal's strongest bonds, judged by their lengths, formed layers before its relaxation, and now form a three-dimensional network.", "The magnetic order is undecided, since the lowest states are too close to rank with confidence.", "The gap depends on the order: in r²SCAN+U+rVV10 and on the same k-points, another state, with opposed spins and no net moment, has a gap that is 0.19 eV wider."]}, "run_times": {"this_property": ["HSE06 single point with band energies (14 atoms, 36 k-points, bands at 8 k-points, spin-polarised): 2.0 min on 16 vCPUs (Intel Xeon)."]}}